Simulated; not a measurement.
{"formula": "NiF2", "space_group": "P4_2/mnm", "property": "relaxed structure and ground state", "method": {"name": "PBEsol", "program": "dft", "in_general": "The crystal is relaxed with density functional theory in a plane-wave PAW code, using PBEsol, a GGA functional, with spin. DFT starts from a learned potential's guess (PET-MAD or PET-OMat) where that lies near the starting structure, and from the starting structure too where the guess goes far. A few collinear magnetic orders are tried wherever a moment survives, and the relaxation keeps the starting symmetry unless such an order lowers it. All this is at 0 K, for perfectly ordered crystals, without zero-point energy, spin–orbit coupling, a Hubbard U or long-range dispersion forces."}, "values": {"volume_Å3_per_atom": 10.88, "density_g_per_cm3": 4.92, "formation_energy_eV_per_atom": -1.639, "band_gap_eV": 1.11, "least_direct_gap_eV": 1.16, "magnetic_order": "antiferromagnetic", "net_spin_moment_μB_per_formula_unit": 0.0, "largest_atomic_spin_moment_μB": 1.56}, "structure": {"cell": {"a": 4.634, "c": 3.039}, "sites": [["Ni", "2a", 0, 0, 0], ["F", "4f", 0.3027, 0.3027, 0]], "relaxed_in": "PBEsol", "starting_structure": "a measured one from the Crystallography Open Database", "before_relaxation": {"space_group": "P4_2/mnm", "cell": {"a": 4.65, "c": 3.084}, "sites": [["Ni", "2a", 0, 0, 0], ["F", "4f", 0.3036, 0.3036, 0]]}}, "measured": ["Measured at an unlisted temperature: a = 4.650 Å and c = 3.084 Å (Costa et al., Acta Crystallographica B, 1993; COD 2100985). The relaxed volume is 2.1% smaller. In the measured cell, the relaxed fractional coordinates put every atom within 0.01 Å of its measured place."], "notes_on_the_results": {"notes": ["Relaxed NiF₂: space group P4_2/mnm, 6 atoms in the primitive cell, 10.88 Å³ per atom, 4.92 g/cm³", "Neighbours: Ni has 6 F (2 at 1.98 and 4 at 2.00 Å) [NiF₆ octahedron, angles 81 to 99°]. F has 3 Ni (1 at 1.98 and 2 at 2.00 Å). The shortest Ni–Ni distance is 3.04 Å.", "Formation energy: −1.639 eV per atom, from ferromagnetic fcc Ni (space group Fm-3m) and F₂ molecules.", "Magnetism: antiferromagnetic, with no net moment. Spins are parallel out to 3.04 Å, and opposed in all of the Ni–Ni pairs at 3.61 Å and in none at 4.63 Å. The spins form alternating (100) layers, 2.3 Å apart. The moments within atomic spheres, whose radii are about 0.4 of each atom's shortest bond and so grow with it, are Ni ±1.56, F ±0.05 μB.", "This is the lowest state found from ten collinear starts. On the structure relaxed from parallel spins, rougher runs with fewer k-points give the states these energies in meV per Ni, by the share of Ni–Ni pairs that are opposed: this order (none at 3.07 Å, all at 3.61 Å and none at 4.62 Å), −71; half at 3.07 Å, 3/4 at 3.61 Å and 1/4 at 4.62 Å, −60; all at 3.07 Å, half at 3.61 Å and half at 4.62 Å, −47; all at 3.07 Å, half at 3.61 Å and none at 4.62 Å, −46; parallel, 0. With each relaxed and with the full k-points, this state lies 73 meV per Ni below parallel spins. The list leaves out further states, from −44 up.", "Band gap (PBEsol): 1.11 eV, indirect, from Γ to M. The least direct gap is 1.16 eV, at M."]}, "run_times": {"this_calculation": ["PBEsol single point, 18 runs: from 1 s (6 atoms, 160 k-points, light settings) to 20 s (24 atoms, 50 k-points, spin-polarised, light settings) on 4 vCPUs, summing to 1.9 min.", "PBEsol relaxation, 3 runs (spin-polarised): from 10 s (6 atoms, 128 k-points, 5 steps) to 32 s (12 atoms, 4×4×4 k-mesh, 6 steps) on 4 vCPUs (AMD EPYC), summing to 65 s.", "PBEsol single point with band energies, 2 runs (6 atoms, 588 k-points, spin-polarised): 14 s (bands at 23 k-points) and 16 s (bands at 168 k-points) on 4 vCPUs (AMD EPYC).", "Together these used 14 vCPU-minutes."]}}